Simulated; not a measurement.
{"material": "amorphous Lu₀.₉Ti₀.₁O₁.₅₅ on GaN", "family": "amorphous insulators on GaN and silicon carbide", "design": {"channel": "GaN", "host": "Lu", "guest": "Ti", "share": 0.1, "nitrogen": 0}, "what": "one cell of amorphous Lu₀.₉Ti₀.₁O₁.₅₅", "formula": "Lu36Ti4O62", "method": "Quenched from the melt with the learned potential PET-MAD, which also gave the vibrations, and relaxed with its cell in r²SCAN (our DFT code). The gap with vibrations is from one snapshot, so its difference from the gap at rest is noisy. A gap is at Γ. It passes over one filled level for every 20 anions, and up to as many empty ones that are spread over fewer than ten atoms. The optical permittivity is from r²SCAN in VASP.", "check_against_measurements": {"summary": "Barriers for holes were compared with 18 photoemission values from three groups, mostly of simple oxides on GaN. A change of insulator within one group's values was 0.63 eV off, against 1.03 eV for predicting no change, but among the metal oxides alone it was hardly better than predicting no change. Barriers for electrons failed the same check (1.6 eV off, no better than no change), and oxynitrides, the interface's own dipole and the other properties are unchecked.", "properties": {"barrier for holes": {"bar": "missed, with an error in a change of 0.63 eV, where 0.5 was allowed and predicting no change gives 1.03", "least_change_taken_as_resolved": "0.65 eV"}}, "failed": {"barrier for electrons": "an error in a change of 1.63 eV, against a bar of 0.50 and 1.60 for predicting no change"}}, "known_limit": "Against 12 measured cases on GaN and SiC, ten of this method's conduction edges were within about 0.8 eV, as often high as low. MgO's was about 3 eV too low, and that of an oxide of Al and Ti 1.5 eV too high. So a change in the barrier for electrons between insulators was no better than predicting none.", "caveats": ["By our own rule, a cell is partly crystallised if its cations' strongest Bragg peak is over half a perfect crystal's. Glassy ones have 0.15 to 0.4 of it, and some lie between.", "The hybrid's gaps of these glasses can miss those of real films by about 2 eV either way. Silica's is 9.9 eV against a measured 8.9 (Afanas'ev and Stesmans, 2000), and MgO's barriers on GaN are 2.3 eV for holes and 0.1 for electrons, against a measured 1.2 and 2.8 (Supardan and colleagues, 2019)."], "quench_ps": 14.4, "partly_crystallised": false, "density_g_cm3": 8.935, "optical_permittivity_zz": 3.858, "gap_ev": {"r2scan": 3.905, "hse06": 4.974, "dielectric_dependent_pbe0": 5.806, "dielectric_dependent_pbe0_with_vibrations": 5.698}, "cations": {"Lu": {"anions_around": 6.389, "median_bond_angstrom": 2.251}, "Ti": {"anions_around": 5.25, "median_bond_angstrom": 1.904}}, "largest_force_left_ev_angstrom": 0.026, "structure_from_learned_potential": {"lattice_angstrom": [[11.137, 0.0, 0.0], [0.0, 11.137, 0.0], [0.0, 0.0, 11.137]], "sites_fractional": [["Lu", 0.8234, 0.6632, 0.0253], ["O", 0.8168, 0.7101, 0.6619], ["Lu", 0.9487, 0.9289, 0.0636], ["Ti", 0.8009, 0.4844, 0.2502], ["Lu", 0.2727, 0.9136, 0.9481], ["O", 0.43, 0.685, 0.381], ["O", 0.673, 0.9011, 0.7984], ["Lu", 0.4848, 0.0113, 0.1902], ["O", 0.6755, 0.26, 0.9335], ["O", 0.8343, 0.0574, 0.2358], ["O", 0.8522, 0.4373, 0.6385], ["Lu", 0.0416, 0.887, 0.3817], ["O", 0.4106, 0.6102, 0.0516], ["O", 0.3994, 0.3583, 0.8847], ["O", 0.7017, 0.5609, 0.1398], ["Lu", 0.726, 0.38, 0.5144], ["Lu", 0.4857, 0.4356, 0.7276], ["Lu", 0.7165, 0.0838, 0.4298], ["Lu", 0.3615, 0.7243, 0.1907], ["Lu", 0.9989, 0.1467, 0.8741], ["O", 0.859, 0.1939, 0.7435], ["Lu", 0.1958, 0.1514, 0.124], ["O", 0.5816, 0.5349, 0.5759], ["O", 0.3522, 0.3, 0.6476], ["Lu", 0.5083, 0.1896, 0.5997], ["O", 0.1208, 0.2551, 0.4607], ["O", 0.8373, 0.5209, 0.4041], ["O", 0.9749, 0.9836, 0.7151], ["Ti", 0.3558, 0.6964, 0.7057], ["Lu", 0.8169, 0.897, 0.6456], ["O", 0.4022, 0.0366, 0.5471], ["Lu", 0.5012, 0.2164, 0.9901], ["Lu", 0.7656, 0.1788, 0.0859], ["Lu", 0.9416, 0.5873, 0.5635], ["O", 0.1124, 0.0149, 0.5167], ["Ti", 0.6028, 0.8643, 0.9792], ["O", 0.9081, 0.2797, 0.9724], ["Lu", 0.0621, 0.6362, 0.8504], ["Lu", 0.9932, 0.1572, 0.5994], ["O", 0.2344, 0.5391, 0.21], ["Lu", 0.704, 0.1007, 0.8174], ["O", 0.8459, 0.9241, 0.4519], ["O", 0.2697, 0.011, 0.7757], ["Lu", 0.2037, 0.3911, 0.327], ["O", 0.0542, 0.7597, 0.5366], ["O", 0.3576, 0.0774, 0.0444], ["O", 0.9347, 0.5493, 0.1659], ["O", 0.4513, 0.8617, 0.8925], ["Lu", 0.6428, 0.6753, 0.743], ["Lu", 0.3027, 0.4569, 0.0335], ["O", 0.6043, 0.9436, 0.3459], ["O", 0.9866, 0.7604, 0.9838], ["O", 0.3847, 0.4294, 0.4087], ["O", 0.826, 0.324, 0.2202], ["O", 0.4524, 0.6132, 0.8046], ["Lu", 0.4764, 0.9542, 0.7314], ["O", 0.7608, 0.8468, 0.0811], ["O", 0.0769, 0.5338, 0.6952], ["O", 0.61, 0.0306, 0.0015], ["Lu", 0.2151, 0.6654, 0.4674], ["Lu", 0.7681, 0.872, 0.2687], ["O", 0.2958, 0.8075, 0.5723], ["O", 0.1386, 0.5451, 0.9899], ["O", 0.6329, 0.3119, 0.673], ["O", 0.9023, 0.5262, 0.9107], ["O", 0.5056, 0.7808, 0.6422], ["O", 0.0842, 0.3059, 0.2007], ["O", 0.6138, 0.4659, 0.3442], ["Lu", 0.148, 0.8981, 0.6643], ["O", 0.1144, 0.503, 0.4579], ["Lu", 0.9686, 0.2013, 0.3118], ["Lu", 0.0919, 0.6795, 0.1565], ["O", 0.1139, 0.2412, 0.7255], ["Lu", 0.8001, 0.3782, 0.8131], ["O", 0.3216, 0.5627, 0.6152], ["Lu", 0.2867, 0.2068, 0.8092], ["O", 0.1798, 0.2796, 0.9761], ["O", 0.3194, 0.2235, 0.277], ["O", 0.5948, 0.2322, 0.4352], ["Lu", 0.5686, 0.5319, 0.0028], ["O", 0.1751, 0.7595, 0.3138], ["O", 0.9491, 0.8127, 0.2286], ["Lu", 0.4525, 0.8706, 0.4587], ["O", 0.1038, 0.0285, 0.9975], ["O", 0.5135, 0.8357, 0.1235], ["O", 0.856, 0.213, 0.4688], ["O", 0.3522, 0.9526, 0.3154], ["Ti", 0.4989, 0.5415, 0.4349], ["O", 0.8494, 0.0524, 0.9562], ["O", 0.5862, 0.1767, 0.1773], ["Lu", 0.4999, 0.3124, 0.2812], ["O", 0.4941, 0.1349, 0.7965], ["O", 0.2243, 0.7951, 0.0832], ["Lu", 0.0143, 0.4084, 0.0472], ["O", 0.656, 0.7018, 0.9353], ["O", 0.6465, 0.4945, 0.8287], ["O", 0.475, 0.3787, 0.103], ["Lu", 0.2543, 0.0942, 0.4141], ["O", 0.2193, 0.7557, 0.7963], ["O", 0.0993, 0.0584, 0.2758], ["Lu", 0.179, 0.3991, 0.6119], ["O", 0.6605, 0.0426, 0.6117]]}, "structure_after_r2scan": {"lattice_angstrom": [[11.05, 0.251, 0.214], [0.251, 11.189, -0.032], [0.214, -0.032, 11.257]], "sites_fractional": [["Lu", 0.8297, 0.6644, 0.029], ["O", 0.8089, 0.7029, 0.6582], ["Lu", 0.9508, 0.9279, 0.0613], ["Ti", 0.804, 0.487, 0.2538], ["Lu", 0.2737, 0.909, 0.9455], ["O", 0.4315, 0.6841, 0.3829], ["O", 0.6776, 0.8983, 0.7973], ["Lu", 0.4824, 0.021, 0.1923], ["O", 0.6748, 0.2585, 0.9317], ["O", 0.8344, 0.0583, 0.2339], ["O", 0.8535, 0.4302, 0.6357], ["Lu", 0.0411, 0.8863, 0.3802], ["O", 0.4215, 0.623, 0.0702], ["O", 0.3884, 0.3532, 0.8913], ["O", 0.7047, 0.5764, 0.1544], ["Lu", 0.7213, 0.3803, 0.5167], ["Lu", 0.484, 0.4355, 0.7376], ["Lu", 0.7171, 0.0815, 0.4299], ["Lu", 0.3628, 0.7515, 0.203], ["Lu", 0.0051, 0.1527, 0.879], ["O", 0.8636, 0.1988, 0.7503], ["Lu", 0.1919, 0.1457, 0.1211], ["O", 0.5772, 0.5283, 0.5793], ["O", 0.3545, 0.3071, 0.6543], ["Lu", 0.5078, 0.1896, 0.6013], ["O", 0.1218, 0.2542, 0.4603], ["O", 0.8352, 0.5204, 0.4058], ["O", 0.9655, 0.982, 0.7098], ["Ti", 0.3553, 0.6989, 0.6972], ["Lu", 0.8197, 0.8881, 0.6378], ["O", 0.4015, 0.0401, 0.5433], ["Lu", 0.4991, 0.2191, 0.9899], ["Lu", 0.7664, 0.1849, 0.0858], ["Lu", 0.9391, 0.5797, 0.5622], ["O", 0.1097, 0.0135, 0.5138], ["Ti", 0.6076, 0.8697, 0.9805], ["O", 0.9039, 0.288, 0.9766], ["Lu", 0.0648, 0.6335, 0.8443], ["Lu", 0.9896, 0.1604, 0.6006], ["O", 0.2182, 0.5209, 0.1974], ["Lu", 0.7123, 0.0995, 0.8176], ["O", 0.8448, 0.9174, 0.4452], ["O", 0.2695, 0.0088, 0.7759], ["Lu", 0.1983, 0.3847, 0.3223], ["O", 0.0481, 0.762, 0.5391], ["O", 0.3589, 0.0756, 0.0437], ["O", 0.9379, 0.5469, 0.1645], ["O", 0.4589, 0.8636, 0.8945], ["Lu", 0.6388, 0.6763, 0.752], ["Lu", 0.3176, 0.48, 0.0346], ["O", 0.6028, 0.949, 0.3467], ["O", 0.9908, 0.7578, 0.9821], ["O", 0.3728, 0.4291, 0.4057], ["O", 0.8196, 0.3251, 0.2247], ["O", 0.4418, 0.617, 0.8047], ["Lu", 0.4845, 0.9551, 0.7356], ["O", 0.7634, 0.8506, 0.0793], ["O", 0.079, 0.5317, 0.6889], ["O", 0.6119, 0.0333, 0.9971], ["Lu", 0.2108, 0.6626, 0.4706], ["Lu", 0.7679, 0.8723, 0.265], ["O", 0.2923, 0.8078, 0.5659], ["O", 0.1456, 0.5415, 0.9768], ["O", 0.6311, 0.3091, 0.674], ["O", 0.9042, 0.5279, 0.9075], ["O", 0.505, 0.7819, 0.6416], ["O", 0.0795, 0.3006, 0.1993], ["O", 0.6075, 0.4654, 0.3499], ["Lu", 0.1464, 0.9031, 0.6649], ["O", 0.1122, 0.5026, 0.4551], ["Lu", 0.9619, 0.1983, 0.3089], ["Lu", 0.0957, 0.6759, 0.1533], ["O", 0.1152, 0.2388, 0.7187], ["Lu", 0.8019, 0.3804, 0.8152], ["O", 0.3291, 0.5663, 0.6054], ["Lu", 0.2851, 0.2061, 0.8099], ["O", 0.1598, 0.2594, 0.9654], ["O", 0.3253, 0.2141, 0.2729], ["O", 0.5935, 0.2343, 0.4356], ["Lu", 0.5826, 0.5384, 0.0202], ["O", 0.1778, 0.7497, 0.3119], ["O", 0.954, 0.8132, 0.226], ["Lu", 0.4544, 0.8695, 0.4614], ["O", 0.1051, 0.0236, 0.9993], ["O", 0.5155, 0.8469, 0.1244], ["O", 0.8542, 0.2082, 0.4702], ["O", 0.3521, 0.9399, 0.3139], ["Ti", 0.4868, 0.5382, 0.4446], ["O", 0.8547, 0.057, 0.9577], ["O", 0.5856, 0.1782, 0.1748], ["Lu", 0.5005, 0.3167, 0.2825], ["O", 0.4928, 0.1355, 0.7969], ["O", 0.2253, 0.7947, 0.0828], ["Lu", 0.0247, 0.405, 0.0421], ["O", 0.6627, 0.7021, 0.94], ["O", 0.6407, 0.4948, 0.8365], ["O", 0.4834, 0.3864, 0.1034], ["Lu", 0.2524, 0.0922, 0.4122], ["O", 0.216, 0.7596, 0.7918], ["O", 0.1008, 0.0557, 0.2766], ["Lu", 0.1811, 0.391, 0.6042], ["O", 0.6644, 0.0392, 0.6118]]}, "run_times": ["r²SCAN and HSE06 on the channel's crystal in our DFT code (4 atoms): 11 s on 16 vCPUs (Intel Xeon).", "melt, quench and vibrations of the glass with PET-MAD, 6 runs (102 atoms): 1,221 to 1,552 s each on 4 vCPUs (AMD EPYC, Intel Xeon).", "r²SCAN relaxation of the glass in our DFT code, 6 runs (102 atoms): 172 to 1,055 s each on 16 vCPUs (AMD EPYC, Intel Xeon).", "levels of the glass in our DFT code, once with HSE06 and twice with dielectric-dependent PBE0, 6 runs (102 atoms): 502 to 1,461 s each on 16 vCPUs (AMD EPYC, Intel Xeon).", "melt and quench of the insulator on the channel with PET-MAD, 10 runs (279 atoms): 645 to 2,019 s each on 16 vCPUs (AMD EPYC, Intel Xeon).", "r²SCAN relaxation of the stack in our DFT code, 10 runs (369 atoms): 510 to 1,086 s each on 16 vCPUs (AMD EPYC, Intel Xeon)."]}